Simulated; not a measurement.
{"subject": "Segregation of F as an interstitial to the coincidence interface of RuAl(110) with Si-terminated 3C-SiC(111)", "series": ["Guests as interstitials at the coincidence interface of RuAl(110) with Si-terminated 3C-SiC(111), in which the guest changes", "F as an interstitial at the interfaces of RuAl (CsCl type), in which the other material or the faces that meet changes"], "method": "Plane-wave PAW r²SCAN, at a cutoff of 570 eV, with no spin–orbit coupling, zero-point energy or entropy. The periodic cell has 316 sites and one guest for every 1.64 nm² of the interface, 12.3 Å from its images. Its size is fixed, and its second interface, whose atoms are held, is 12.6 Å away across the RuAl. The learned potential PET-MAD proposed forms at the interface from 66 starts. r²SCAN relaxed 7 of those forms, mostly the likeliest to be lowest. The perfect crystal, in a cell of 128 sites, was searched likewise. Throughout, the perfect crystal included, the guest is an added atom. It may prefer another sort of site, which isn't compared here. A guest beside a vacancy wasn't tried, and a large one may lie lower there. Nor was it tried on the sites of the SiC or inside that, where it may lie lower. Relaxations ran to 0.015 eV/Å, looser than the program's default, on 3 k-points with a Gaussian smearing of 0.25 eV. Each energy is a single point on 15 k-points, at a smearing of 0.15 eV, with a search for lower electronic states, extrapolated to no smearing. In those the program solves a few k-points and interpolates to the rest, which isn't its default, and the search's trials take a coarser mesh. The other cells' meshes are about as dense. The other methods are such single points on r²SCAN's lowest structures, scaled to their own volume of RuAl: PBEsol (510 eV, lengths × 0.9975) and RPBE (510 eV, lengths × 1.0131). Neighbours are an element's atoms up to 1.25 times as far as its nearest. A segregation energy is a form's energy less that of the guest's lowest form in the perfect crystal, so a negative one means that the interface binds it. Whether the guest would dissolve or precipitate isn't tested.", "known_errors": "In our tests on 6 cases at interfaces, twice the area moved the lowest segregation energy by 0.04 eV on average (8% of the mean size, and at most 0.11 eV), and the change in the work of separation by 0.07 eV on average (8% of the mean size, and at most 0.18 eV). Harder searches on other potentials found a form over 0.05 eV lower, in the bulk or at the interface, in none of 20 random cases, and on the faces in 4 of 20. None of those tests had a compound wire or SiO2. An added guest in a conducting compound has many forms. ", "lab_check": "Too few measurements could be compared to pass or fail our segregation energies at interfaces. Against the only one, a loosely measured enthalpy at Al's interface with Al₂O₃, r²SCAN bound the guest too weakly, by 57% of the measured size.", "clean_interface": {"method": "r²SCAN", "surface_cells_of_wire_and_partner": [13, 20], "angle_between_their_shortest_lattice_vectors_deg": 16.1, "wire_strain_percent": 0, "partner_principal_strains_percent": [0.8, -1.3], "wire_thickness_A": 12.6, "partner_thickness_A": 10.4, "wire_atoms_in_a_full_layer": 26, "wire_atoms_added_at_the_interface": 0, "wires_outer_layers": [{"atoms": 26, "spacing_from_the_partners_first_layer_A": 2.27}], "pairs_across_the_interface": {"Al-C": {"shortest_A": 3.01}, "Al-Si": {"shortest_A": 2.57, "within_2.78_A": {"pairs_per_nm2": 5.5, "mean_A": 2.66}}, "Ru-C": {"shortest_A": 2.39, "within_2.66_A": {"pairs_per_nm2": 2.4, "mean_A": 2.45}}, "Ru-Si": {"shortest_A": 2.36, "within_3.08_A": {"pairs_per_nm2": 14.7, "mean_A": 2.55}}}, "work_of_separation_J_m2": 3.78, "work_of_parting_one_layer_within_the_wire_J_m2": 4.19, "found_by": "learned potentials' searches over translations and the number of the wire's formula units, with the lowest forms relaxed in r²SCAN. The orientation and termination were chosen, and the interface was kept sharp."}, "doubts": ["Some of these results are doubtful; see the notes after them."], "in_the_perfect_crystal": [{"form": "interstitial", "r²SCAN": {"nearest_site_of_the_clean_cell_A": 1.64, "guest_to_neighbours_A": {"Al": [1.89, 1.89], "Ru": [2.11, 2.12]}, "guest_Voronoi_volume_A3": 10.1, "largest_move_of_the_host_A": 0.47, "guest_Bader_charge_e": -0.96}}], "at_the_interface": [{"form": "interstitial, on the plane", "such_places_per_nm2": 0.61, "r²SCAN": {"nearest_site_of_the_clean_cell_A": 1.27, "guest_to_neighbours_A": {"Si": [1.69], "Al": [1.84], "Ru": [2.26, 2.64]}, "guest_Voronoi_volume_A3": 11.3, "largest_move_of_the_host_A": 0.45, "guest_Bader_charge_e": -0.98, "segregation_energy_eV": -3.12}}, {"form": "interstitial, on the plane", "such_places_per_nm2": 0.61, "r²SCAN": {"nearest_site_of_the_clean_cell_A": 1.3, "guest_to_neighbours_A": {"Si": [1.71], "Al": [1.79], "Ru": [2.32, 2.43]}, "guest_Voronoi_volume_A3": 11.8, "largest_move_of_the_host_A": 0.45, "guest_Bader_charge_e": -0.98, "segregation_energy_eV": -3.11}}, {"form": "interstitial, on the plane", "such_places_per_nm2": 0.61, "r²SCAN": {"nearest_site_of_the_clean_cell_A": 1.31, "guest_to_neighbours_A": {"Si": [1.67], "Al": [1.76]}, "guest_Voronoi_volume_A3": 11.7, "largest_move_of_the_host_A": 0.39, "guest_Bader_charge_e": -0.99, "segregation_energy_eV": -3.04}}, {"form": "interstitial, on the plane", "such_places_per_nm2": 0.61, "r²SCAN": {"nearest_site_of_the_clean_cell_A": 1.26, "guest_to_neighbours_A": {"Si": [1.7], "Al": [1.97, 2.2], "Ru": [2.34, 2.59]}, "guest_Voronoi_volume_A3": 11.2, "largest_move_of_the_host_A": 0.51, "guest_Bader_charge_e": -1.01, "segregation_energy_eV": -2.99}}, {"form": "interstitial, on the plane", "such_places_per_nm2": 0.61, "r²SCAN": {"nearest_site_of_the_clean_cell_A": 1.21, "guest_to_neighbours_A": {"Si": [1.67], "Al": [1.82], "Ru": [2.22]}, "guest_Voronoi_volume_A3": 11.4, "largest_move_of_the_host_A": 0.48, "guest_Bader_charge_e": -1.0, "segregation_energy_eV": -2.92}}, {"form": "interstitial, on the plane", "such_places_per_nm2": 0.61, "r²SCAN": {"nearest_site_of_the_clean_cell_A": 1.25, "guest_to_neighbours_A": {"Si": [1.67], "Al": [1.79], "Ru": [2.22]}, "guest_Voronoi_volume_A3": 11.6, "largest_move_of_the_host_A": 0.69, "guest_Bader_charge_e": -0.99, "segregation_energy_eV": -2.77}}], "lowest_form": {"segregation_energy_eV": {"r²SCAN": -3.12, "PBEsol": -2.94, "RPBE": -2.86}, "agreement": "The methods agree on the sign. In r²SCAN, PBEsol and RPBE the interface binds the guest. They span 0.26 eV, or 8% of the largest."}, "cohesion": {"method": "The cell is parted between its two materials by 13 Å of vacuum, with a dipole correction, and relaxed. The change in the work of separation is the guest's energy on the faces less that in its lowest form at the interface (Rice and Wang's measure), so a positive one strengthens it and a negative one embrittles it. This is ideal brittle parting, with no plasticity, and it matters only as far as the guest gathers there. r²SCAN relaxed 4 of the potential's forms on the faces. The two materials stay joined at the cell's second interface.", "lab_check": "This sort missed its lab check, of the sign of a guest's effect on adhesion. With the guest in the lowest form that counted on either face, r²SCAN (in some cases r²SCAN+rVV10) had the right sign in 12 of 13 cases where it lowers a measured adhesion, and in 6 of 11 where it raises one (3 of 11 before we found values on oxides' faces unsound, and stopped counting them). With the guest kept on the wire's face those were 9 of 13 and 9 of 11. Most of the measurements are loose, and a bare face can be far more reactive than a real one.", "doubts": ["Some of these results are doubtful; see the notes after them."], "with_the_guest_on_the_face_of_the_wire": {"form": "added, 1.4 Å beyond the outermost plane of the face of RuAl", "r²SCAN": {"guest_to_neighbours_A": {"Al": [1.77], "Ru": [2.42, 2.43]}, "largest_move_of_the_host_A": 0.32, "guest_Bader_charge_e": -0.86, "change_in_work_function_eV": 0.08, "segregation_energy_eV": -4.42}, "change_in_work_of_separation_eV_per_guest": {"r²SCAN": -1.3, "PBEsol": -1.44, "RPBE": -1.49}, "at_this_coverage": {"r²SCAN": {"J_m2": -0.13, "percent_of_the_clean_work": -3.4}}, "agreement": "The methods agree on the sign. In r²SCAN, PBEsol and RPBE it lowers the work of this parting, which isn't the easiest. They span 0.19 eV, or 13% of the largest."}, "with_the_guest_on_the_face_of_the_other_material": {"form": "added, 1.6 Å beyond the outermost plane of the face of SiC", "r²SCAN": {"guest_to_neighbours_A": {"Si": [1.6]}, "largest_move_of_the_host_A": 0.01, "guest_Bader_charge_e": -0.89, "change_in_work_function_eV": 0.09, "segregation_energy_eV": -6.51}, "change_in_work_of_separation_eV_per_guest": {"r²SCAN": -3.39, "PBEsol": -3.62, "RPBE": -3.63}, "at_this_coverage": {"r²SCAN": {"J_m2": -0.33, "percent_of_the_clean_work": -8.8}}, "agreement": "The methods agree on the sign. In r²SCAN, PBEsol and RPBE it lowers the work of separation of the interface. They span 0.24 eV, or 7% of the largest."}, "notes_on_the_results": {"doubts": ["In r²SCAN, PBEsol and RPBE, on the faces, the cell without the guest is magnetic, and the guest can change its moments."]}}, "structure": {"about": "The lowest form at the interface, relaxed in r²SCAN, in Å, from the guest outwards. The interface is normal to z.", "cell": [[-8.948, 8.436, 0.0], [-5.965, -12.655, 0.0], [-0.541, -0.177, 22.971]], "atoms": "F 0.00 0.00 0.00; Si 0.06 0.05 1.68; Al 1.21 -0.25 -1.37; Ru -0.45 1.98 -0.99; Al -2.15 -0.18 -1.25; C -1.70 0.46 1.93; Ru -0.47 -2.35 -1.12; C 0.60 -1.64 2.00; C 1.28 1.35 1.99; Si -2.05 2.14 1.13; Si -0.67 -2.87 1.24; Ru -0.53 -0.20 -3.19; Si 2.31 -1.98 1.20; Si 0.74 2.96 1.20; Si -2.95 -0.89 1.22; Ru 2.59 1.84 -1.07; Si 3.01 1.02 1.21; Ru 2.39 -2.39 -1.14; Al 1.00 1.88 -3.20; C -2.36 -2.47 2.01; C 3.52 -0.68 1.90; C -0.96 3.47 1.90; Al 3.93 -0.38 -1.14; Al 0.96 -2.35 -3.27; Ru -3.62 1.94 -0.76; Al -2.02 1.90 -3.12; Ru 2.54 -0.27 -3.32; Si -1.70 0.49 3.82; Si 0.58 -1.63 3.86; Ru -3.46 -2.32 -0.95; Si 1.32 1.37 3.85; Al 1.01 4.05 -1.20; Al -2.03 -2.31 -3.17; Al -1.92 3.98 -1.19; Al 0.85 -4.48 -1.21; C -1.15 -1.19 4.45; C -0.44 1.77 4.42; Ru -3.55 -0.18 -3.20; C 1.82 -0.33 4.46; Al -1.95 -4.35 -1.20; C -0.15 -4.56 1.90; C -3.86 2.63 1.75; C 2.82 -3.68 1.91; C -4.67 -0.37 1.88; C 2.01 4.27 1.85; Ru -0.51 4.01 -3.17; Si -2.40 -2.46 3.84; Al -5.03 -0.27 -1.13; C 4.29 2.20 1.95; Si -0.94 3.46 3.77; Si 3.54 -0.72 3.79; Si -3.63 -3.59 1.22; Si 1.58 -4.94 1.29; Si -5.09 1.31 1.21; Al 0.96 -0.24 -5.34; Al 3.92 1.87 -3.28; Si -1.45 5.15 1.27; Si 5.24 -1.07 1.31; Si 3.76 3.85 1.27; Ru -0.53 -4.46 -3.26; Al 3.97 -2.40 -3.16; Ru -0.53 1.88 -5.27; C -3.43 0.92 4.39; C 1.09 -3.32 4.44; Al -2.02 -0.23 -5.31; Ru 2.44 4.00 -3.25; Al 3.92 3.97 -1.29; C 2.57 2.63 4.43; Ru 5.37 1.83 -1.07; Ru -0.54 -2.34 -5.31; Si -0.17 -4.56 3.78; Si -3.89 2.60 3.72; Si 2.81 -3.70 3.79; Si -4.66 -0.36 3.76; Al 3.84 -4.48 -1.24; Ru 2.42 -4.51 -3.21; Si 2.04 4.30 3.75; Si -1.38 -5.82 1.18; Ru 2.45 1.86 -5.33; Si 4.30 2.21 3.81; Ru -3.50 3.98 -3.13; Al -5.02 1.88 -3.12; Si -5.94 -1.63 1.19; Si 1.60 5.97 1.16; Ru 5.43 -0.29 -3.17; Ru 2.47 -2.36 -5.31; Al -4.98 -2.34 -3.12; Ru -0.46 6.29 -0.61; Si -4.43 4.36 1.26; C -1.90 -4.16 4.43; C -4.15 -2.04 4.42; Si 6.03 1.82 1.20; C -2.68 3.89 4.36; C 0.31 4.72 4.38; C 4.05 -2.42 4.39; C -3.14 -5.36 1.80; Ru -3.49 -4.46 -3.23; Si -1.16 -1.18 6.32; Si -0.42 1.77 6.30; C 4.81 0.51 4.43; C -5.39 -3.28 1.91; Si 1.82 -0.33 6.33; Ru -3.51 1.88 -5.26; C -0.16 6.42 1.78; Ru 2.52 6.10 -1.05; Al -4.89 -4.39 -1.21; Ru -0.69 -6.57 -1.03; Al 3.98 -0.26 -5.37; C -3.17 5.62 1.82; Al 0.96 3.97 -5.33; Ru -3.51 -2.34 -5.26; Ru -3.49 5.86 -0.54; Al -2.02 3.97 -5.29; Al 0.96 6.12 -3.12; C 0.09 0.08 6.93; Ru -6.48 -2.38 -1.03; Ru 2.28 -6.57 -0.57; Al 0.97 -4.45 -5.35; Al -2.01 6.08 -3.07; Si -3.41 0.92 6.28; Si 1.08 -3.30 6.32; C 2.09 -6.66 1.81; Ru -6.50 -0.22 -3.15; Al -2.01 -4.46 -5.34; Si -3.15 -5.39 3.73; Si 2.57 2.63 6.31; Al -5.02 -0.24 -5.31; Al 0.94 -6.59 -3.13; Si -5.40 -3.28 3.78; Si -0.18 6.41 3.74; Ru -0.52 -0.24 -7.43; Si -3.18 5.59 3.77; Ru 5.44 3.96 -3.24; C -2.89 -0.76 6.90; C -0.64 -2.88 6.93; C -2.16 2.18 6.88; C 2.33 -2.03 6.93; C 0.83 3.02 6.92; Al -2.00 -6.57 -3.25; C 3.08 0.94 6.94; C 0.34 -6.26 4.39; C 3.33 -5.41 4.35; Al 0.95 1.86 -7.42; Al 3.96 3.97 -5.33; C -6.38 0.08 4.40; Si -1.91 -4.15 6.31; C -0.95 -7.52 1.89; Si -4.14 -2.03 6.30; C 3.29 5.57 4.37; Ru 5.46 1.84 -5.29; Al 6.92 1.84 -3.16; Si -2.67 3.88 6.27; Al 0.98 -2.35 -7.42; Ru 2.46 -0.25 -7.45; Si 0.32 4.71 6.28; Si 4.05 -2.44 6.29; Al -2.01 1.86 -7.39; C 5.55 3.47 4.44; Si 2.08 -6.67 3.76; Si 4.81 0.51 6.31; Al 3.95 -4.47 -5.29; Si 0.77 -7.88 1.26; Al -2.02 -2.35 -7.40; Ru -0.53 6.07 -5.26; Ru -3.50 -0.24 -7.39; Si -0.68 8.17 1.23; C -1.91 6.83 4.37; Ru -0.54 3.96 -7.40; Ru 2.44 6.09 -5.30; Ru -0.51 -6.57 -5.30; Si -0.93 -7.51 3.78; Al -2.09 8.21 -1.14; Al 3.96 1.85 -7.40; Ru -6.48 -2.36 -5.24; C -3.65 -3.74 6.92; C 1.60 -5.00 6.91; Ru -0.52 -4.46 -7.43; C -1.42 5.13 6.89; C -5.14 1.34 6.91; Al 3.96 -2.36 -7.40; Ru -3.49 6.07 -5.25; Ru 2.48 3.96 -7.40; Ru -0.53 8.16 -3.16; Ru 2.45 -6.58 -5.26; C 3.81 3.89 6.91; C 5.30 -1.19 6.94; Si 0.07 0.09 8.82; Si 0.34 -6.26 6.30; C 1.07 7.66 4.37; Al 0.92 -8.77 -1.21; Si 3.32 -5.41 6.26; Si -6.38 0.07 6.30; Si 3.30 5.57 6.28; Ru 2.47 -4.46 -7.44; Al -5.00 1.85 -7.37; C -2.41 8.56 1.90; Si 5.55 3.47 6.32; Ru -3.53 3.97 -7.40; C -1.40 -5.85 6.93; Al -5.00 -2.36 -7.37; Ru 5.46 -0.27 -7.42; C -5.87 -1.63 6.93; C -4.40 4.30 6.88; C 1.55 5.98 6.90; Si -2.14 2.21 8.76; Si -0.66 -2.87 8.81; Si -2.89 -0.76 8.81; Ru -3.52 -4.47 -7.40; Si 2.31 -2.04 8.81; C 6.05 1.77 6.93; Si 0.83 3.04 8.84; Si 3.09 0.96 8.82; Si -1.91 6.82 6.29; C -1.65 0.52 9.41; Al 0.99 -0.25 -9.54; Al 0.96 6.06 -7.40; C 1.35 1.30 9.45; C 0.59 -1.60 9.49; Si -2.41 8.55 3.78; Al -1.97 -0.26 -9.49; Al -2.01 6.06 -7.40; Ru -0.54 1.90 -9.58; Al 0.95 8.19 -5.29; Ru -0.51 -2.37 -9.54; C 1.29 -9.58 1.89; Al 0.96 -6.57 -7.39; Al -2.01 8.18 -5.29; Si 1.07 7.67 6.27; C -2.38 -2.46 9.36; Ru 5.46 3.96 -7.41; Ru 2.48 1.85 -9.54; C -0.90 3.42 9.40; Al -2.01 -6.58 -7.39; C 3.55 -0.75 9.47; Ru 2.48 -2.37 -9.56; Si 1.58 -4.96 8.79; Al 0.97 -8.70 -5.29; Si -3.62 -3.75 8.83; Al 1.01 3.97 -9.41; Si -5.10 1.33 8.81; Si -1.41 5.10 8.81; Ru -3.51 1.82 -9.49; Al 6.95 1.84 -7.37; Al 3.94 -0.26 -9.55; Si 3.80 3.91 8.81; Si 1.30 -9.60 3.78; Ru -3.51 -2.34 -9.51; Si 5.32 -1.25 8.86; C -0.15 -4.57 9.38; C -4.60 -0.36 9.38; Al -2.09 3.97 -9.44; C -3.86 2.59 9.40; C 2.83 -3.70 9.44; C 2.06 4.31 9.38; C 0.85 -7.93 6.95; Al 0.99 -4.47 -9.57; C 4.32 2.24 9.47; C -0.67 8.10 6.90; Al -2.04 -4.45 -9.49; Al -5.06 -0.26 -9.41; Si -1.41 -5.86 8.84; Si -4.40 4.26 8.78; Si -5.85 -1.61 8.84; Si 1.55 5.99 8.79; C -1.17 9.80 4.40; Si 6.04 1.79 8.81; Ru -0.52 8.17 -7.41; Al 4.01 3.96 -9.49; Ru 5.47 1.81 -9.49; Ru 5.43 -2.35 -9.53; Al 3.97 -4.49 -9.56; Ru 1.99 -0.40 11.11; Ru -0.52 6.04 -9.56; C -3.14 5.47 9.43; C -3.15 -5.46 9.44; Ru -1.08 -0.37 11.35; C -0.22 6.40 9.44; C -5.37 -3.36 9.49; Al 0.52 1.65 11.39; Ru 2.47 6.07 -9.50; Ru -0.54 -6.55 -9.51; Ru 2.43 -8.70 -7.38; Si -1.16 9.80 6.29; Al 0.48 -2.53 11.44; Ru -6.49 -2.39 -9.49; Al -2.65 1.56 11.34; Ru 2.44 -6.58 -9.47; C 2.13 -6.65 9.54; Si 0.85 -7.95 8.86; Si -0.66 8.09 8.78; Al -2.55 -2.50 11.42; Al 3.51 1.73 11.46; Ru -0.48 3.84 -11.48; C -0.88 -7.55 9.45; Al 3.39 -2.65 11.40; Ru 1.92 3.85 11.43; Ru -4.21 -0.44 11.48; Ru -1.01 -4.63 11.29; Ru 4.87 -0.44 11.23; Ru 1.97 -4.77 11.24; Ru -3.91 3.74 11.30; Al 0.97 8.17 -9.50; Al -5.04 1.85 -11.47; Al -1.98 8.15 -9.52; Al 0.42 5.87 11.40; Ru 4.85 3.81 11.31; Ru -3.99 -4.64 11.37; Al 0.94 -8.69 -9.54; C -2.44 8.52 9.50; Al -5.56 -2.59 11.48; Al -2.61 5.89 11.42; Al 0.39 -6.80 11.46; Al -2.57 -6.73 11.41; C 1.36 -9.66 9.41; Al 6.98 1.84 -11.47; Ru -1.05 7.93 11.22; Ru 1.88 -8.91 11.35"}, "notes_on_the_results": {"doubts": ["In r²SCAN, at the interface, the cell without the guest is magnetic, which may be an artefact."]}, "run_times": ["relaxations with the learned potential PET-MAD, which propose the guest's sites, 3 runs (128 to 316 atoms): 161 to 904 s each on 16 vCPUs (AMD EPYC, Intel Xeon).", "r²SCAN relaxation, 9 runs (128 to 129 atoms): 159 to 689 s each on 8 vCPUs (AMD EPYC).", "r²SCAN single point, with a search for lower electronic states, in the DFT code (128 atoms): 35 s on one H100.", "r²SCAN single point, with a search for lower electronic states, in the DFT code, 14 runs (129 to 317 atoms): 74 to 419 s each on one H200.", "PBEsol stresses of the perfect crystal, for its lattice, in the DFT code (2 atoms): 5 s on 16 vCPUs (AMD EPYC).", "PBEsol single point, with a search for lower electronic states, in the DFT code, 7 runs (128 to 317 atoms): 20 to 50 s each on one H200.", "RPBE stresses of the perfect crystal, for its lattice, in the DFT code (2 atoms): 5 s on 16 vCPUs (AMD EPYC).", "RPBE single point, with a search for lower electronic states, in the DFT code, 2 runs (128 to 129 atoms): 22 to 33 s each on one H100.", "r²SCAN relaxation, 19 runs (316 to 317 atoms): 15 to 100 s each on one H200.", "r²SCAN relaxation, 2 runs (316 to 317 atoms): 426 to 427 s each on 16 vCPUs (AMD EPYC, Intel Xeon).", "RPBE single point, with a search for lower electronic states, in the DFT code, 5 runs (316 to 317 atoms): 38 to 57 s each on one H200."]}